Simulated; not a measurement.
{"material": "amorphous Hf₈₅Zr₁₅ oxide", "nominal_atomic_percent": {"Hf": 28.33, "O": 66.67, "Zr": 5.0}, "how_its_cells_were_made": "The learned potential PET-MAD-S 1.6 cooled 6 melts of about 99 atoms (starting temperature 4200 to 4400 K) at 93 to 97 K/ps, with its pressure corrected to DFT's, to 45% of their starting temperature, and then to 300 K in a few ps. VASP, in r²SCAN+rVV10 without spin, then relaxed each glass's atoms and volume at 0 K. Springs kept the hot anions from pairing. So fast a quench leaves more disorder than a real glass has, and the composition may really crystallise or unmix.", "cells": 6, "density": {"method": "The volume that VASP's r²SCAN+rVV10 gave after the learned potential's quench.", "known_error": "It was 4% from the measured density (root mean square) in 45 oxide glasses and dense films.", "g_per_cm3": 8.95}, "thermal_conductivity": {"method": "Calculated by the harmonic theory of Allen and Feldman, in r²SCAN+rVV10 without spin, by our plane-wave PAW DFT code. That relaxed each cell's atoms again at its volume, to 0.003 eV/Å, and found its force constants by perturbation theory, at 500 eV and Γ. They were interpolated to 4×4×4 wavevectors, with the long-ranged forces of the Born charges. A mode's diffusivity sums its couplings to the others by the heat flux, and we gave that sum's delta function a Gaussian's standard deviation of 1.1 to 1.2 meV, which is four spacings of the lower half of the modes. The modes have Bose–Einstein statistics, and the structure is frozen at every temperature. Anharmonicity, the long free paths of sound waves, any electrons' heat and a film's interfaces are left out.", "known_error": "It usually reads low, and it failed its check on films. For about 55 bulk oxide glasses at room temperature, it gave a median 0.8 of the measured value, and 0.65 to 1.1 for eight in ten. About a quarter of those were measured as diffusivities, which we multiplied by our own heat capacities. For 19 oxide and nitride films the median was 0.8 too, but that range was 0.5 to 1.6, and it predicted the changes between one laboratory's films no better than assuming none. In–Zn and In–Ga–Zn oxides read 0.45 to 0.75, and no oxide of Hf or Zr could be checked. Other temperatures are nearly unchecked, and the cold values can be much lower still, as Si₃N₄'s was at 100 K.", "numerical_tests": "In tests on three to fourteen oxide cells each, other k-points, a higher cutoff or HSE06 moved the value at 300 K by under 2%. Twice the atoms moved Al₂O₃'s by 2%, and SiO₂'s by −1 ± 8%. VASP's force constants, with our own sum, agreed within 3% in two cells.", "cautions": ["Some of these results are doubtful; see the notes after them."], "at_300_k_w_per_m_k": 0.894, "its_standard_error_over_the_cells": 0.009, "by_cell_at_300_k_w_per_m_k": {"1": 0.859, "2": 0.915, "3": 0.874, "4": 0.905, "5": 0.892, "6": 0.917}, "thermal_diffusivity_at_300_k_mm2_per_s": 0.348, "by_temperature_w_per_m_k": {"100 K": 0.43, "150 K": 0.601, "200 K": 0.731, "250 K": 0.826, "300 K": 0.894, "400 K": 0.979, "500 K": 1.03, "600 K": 1.05}, "notes_on_the_results": {"cautions": ["In cell 3, some interpolated modes away from Γ are imaginary, and are left out."]}}, "minimum_thermal_conductivity": {"method": "Cahill and Pohl's formula, for comparison, with the speeds of sound from Voigt's averages of VASP's r²SCAN+rVV10 elastic constants. For those a learned potential proposed how the ions follow a strain.", "known_error": "For about 75 oxides and nitrides, the value at 300 K was a median 1.0 times the measured one, and 0.7 to 1.6 for eight in ten. Such cells' Young's moduli average about a fifth under the measured ones, so the speeds are probably a tenth low.", "longitudinal_and_transverse_speeds_km_per_s": [5.0, 2.57], "at_300_k_w_per_m_k": 0.95, "at_high_temperature_w_per_m_k": 1.1}, "thermodynamics": {"method": "Our harmonic sums over the same r²SCAN+rVV10 modes of our DFT code, at constant volume.", "known_error": "They weren't checked against measurements. They leave out anharmonicity, expansion, the glass transition and the configurational entropy.", "heat_capacity_j_per_g_k": {"100 K": 0.119, "150 K": 0.179, "200 K": 0.226, "250 K": 0.262, "300 K": 0.287, "400 K": 0.32, "500 K": 0.339, "600 K": 0.35}, "vibrational_entropy_at_300_k_j_per_k_and_mole_of_atoms": 20.0, "zero_point_energy_mev_per_atom": 67.7}, "vibrations": {"method": "Our sums over the same harmonic r²SCAN+rVV10 modes and Allen–Feldman diffusivities of our DFT code, with the cells pooled. A participation ratio is 1 where all atoms share a mode's energy equally.", "known_error": "They weren't checked against measurements. In four cells of various glasses, VASP's wavenumbers agreed within about 5 cm⁻¹ (root mean square). So small a cell describes the lowest band poorly, and overstates a localised mode's participation ratio.", "columns": ["per cent of the modes", "their mean diffusivity in mm²/s", "per cent of the conductivity at 300 K", "their mean participation ratio at Γ", "per cent of the infrared intensity at Γ, by the Born charges of every cell"], "by_wavenumber_per_cm": {"0 to 50": [1.7, 0.874, 5.5, 0.17, 0.2], "50 to 100": [7.8, 0.485, 14.1, 0.24, 0.8], "100 to 150": [10.1, 0.401, 14.9, 0.26, 1.5], "150 to 200": [8.8, 0.357, 11.3, 0.32, 3.2], "200 to 250": [8.2, 0.265, 7.5, 0.35, 6.6], "250 to 300": [7.4, 0.269, 6.5, 0.35, 13.9], "300 to 350": [6.8, 0.323, 6.9, 0.36, 16.4], "350 to 400": [6.8, 0.335, 6.7, 0.36, 13.2], "400 to 450": [7.0, 0.346, 6.6, 0.36, 12.7], "450 to 500": [7.2, 0.317, 5.7, 0.34, 9.5], "500 to 550": [6.8, 0.305, 4.8, 0.32, 8.1], "550 to 600": [5.8, 0.284, 3.4, 0.3, 4.9], "600 to 650": [4.2, 0.271, 2.1, 0.26, 3.1], "650 to 700": [3.4, 0.284, 1.6, 0.29, 2.0], "700 to 750": [3.5, 0.257, 1.4, 0.26, 1.5], "750 to 800": [2.9, 0.18, 0.7, 0.16, 1.3], "800 to 850": [1.4, 0.077, 0.1, 0.08, 0.8], "850 to 900": [0.1, 0.07, 0.0, 0.04, 0.1]}}, "dielectric_response": {"method": "Perturbation theory in r²SCAN+rVV10 by our DFT code, on a shifted 2×2×2 mesh, with the ions' part from the harmonic modes at Γ. One soft mode can dominate that part in a cell, so these are medians over every cell.", "known_error": "These weren't themselves checked against measurements. In 356 oxide cells both constants were a median 2% above those of a method in VASP, whose static constant erred by about 25% against measured oxides. That one was 1.6 to 1.8 times too high for five of nine films with much La or Zr, and only 0.4 to 0.6 of the four highest measured constants, those of Nb₂O₅, SrTa₂O₆, LaLuO₃ and a bismuth borate.", "electronic_dielectric_constant": 4.53, "static_dielectric_constant": 22.7, "mean_born_charges_e": {"Hf": 5.05, "O": -2.53, "Zr": 5.1}}, "run_times": ["r²SCAN+rVV10 relaxation, perturbation theory with a field and Allen–Feldman sums in our DFT code, 6 runs (99 atoms): 713 to 983 s each on 16 vCPUs (AMD EPYC)."]}